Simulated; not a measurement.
{"formula": "La4Co2Pd", "space_group": "I-42d", "property": "orbital make-up of the electronic states", "method": {"name": "r²SCAN, with Löwdin's projections of the states", "program": "our DFT code", "known_error": "In our tests on 61 crystals, our DFT code and VASP agreed within 0.05 eV on a centre and 1 point on a share nine times in ten, but another choice of orbitals often changes a share by 10 to 60% of itself, and typically moves a centre by 0.1 eV, or by 0.3 for an early metal's d and 0.7 for a metal's p."}, "notes": ["Our DFT code projects the states on free atoms' orbitals, made orthogonal by Löwdin's method, and our own script averages over energy, so counts and shares are approximate.", "A shell's centre is the mean energy of the middle 80% of its filled states, over all its element's atoms, and its marks are the means around their 10% and 90% points. Its count includes its share of the bonds, so a formally empty shell has one too.", "Energies are from the Fermi level, and states are counted down to −12 eV, or −17 for La 5d. A shell may have gaps between its marks, so its centre is a mean and needn't be a level. Weight in a distant band can pull a mark far out, and the centre too.", "Densities of states are of both spins, and are converged to about 5%, except beside narrow peaks and in dips. Those at the Fermi level are averaged over about 0.1 eV, so beside a steep edge they take in its tail.", "The rest of the states lies in shells that aren't named, such as most elements' outer s, or in no orbital, as between the atoms. Most metals' empty p shells aren't projected on, so their neighbours' counts and shares take in part of that weight.", "The d shell of La is wide enough to take in part of the neighbours' states, so its weight in the filled states and at the Fermi level can be too high.", "The f shell of La is empty in the free atom, so its count is mixed in from other states, and its weight in the filled states and at the Fermi level depends much on the projection.", "The remaining notes are on the crystal's structure and ground state.", "r²SCAN puts the magnetic metals Cr, Fe and Co too low in energy beside many of their compounds, so one that has been made can seem unstable, most of all where that element is among its competing phases."], "values": {"filled_shells": {"La 5d": {"electrons_per_atom": 2.3, "centre_eV": -1.8, "lower_mark_eV": -3.4, "upper_mark_eV": -0.4}, "La 4f": {"electrons_per_atom": 0.2, "centre_eV": -1.4, "lower_mark_eV": -3.0, "upper_mark_eV": -0.5}, "Co 3d": {"electrons_per_atom": 8.0, "centre_eV": -1.4, "lower_mark_eV": -2.0, "upper_mark_eV": -0.9}, "Pd 4d": {"electrons_per_atom": 9.2, "centre_eV": -3.53, "lower_mark_eV": -3.7, "upper_mark_eV": -2.8}}, "states_at_the_fermi_level_per_eV_per_atom": 0.3, "mean_states_per_eV_per_atom_in_ranges_from_the_fermi_level": {"−1.5 to 0 eV": 1.47, "−0.3 to 0 eV": 0.34, "0 to 0.3 eV": 0.85, "0 to 1.5 eV": 1.04}, "shares_at_the_fermi_level_percent": {"La 5d": 58, "Co 3d": 17, "La 4f": 7, "Pd 4d": 2, "the rest": 16}, "states_at_the_fermi_level_per_eV_per_atom_of_its_element": {"La 5d": 0.3, "La 4f": 0.036, "Co 3d": 0.17, "Pd 4d": 0.048}}, "structure": {"cell": {"a": 9.128, "c": 8.424}, "sites": [["La", "16e", 0.0566, 0.1936, 0.3363], ["Co", "8d", 0.3708, 0.25, 0.125], ["Pd", "4a", 0, 0, 0]], "relaxed_in": "r²SCAN", "starting_structure": "a calculated one from the Alexandria database"}, "ground_state": {"method": "r²SCAN", "program": "our DFT code", "energy_above_hull_meV_per_atom": 117, "magnetic_order": "none"}, "notes_on_the_results": {"notes": ["Within 1.5 eV of the Fermi level the density of states, per eV and atom and averaged over about 0.1 eV, is highest (3.28) at −1.15 eV. It stays above half of that from −2.03 to −0.93 eV, which reaches beyond those 1.5 eV. Within 1.5 eV of the Fermi level it is lowest (0.22) at −0.10 eV."]}, "run_times": {"this_property": ["Our DFT code, r²SCAN single point with density of states (14 atoms, 6×6×6 k-mesh, 11×11×11 k-mesh for the density of states): 3.2 min on 16 vCPUs (Intel Xeon)."]}}